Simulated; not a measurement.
{"formula": "LaPd2SiP", "space_group": "I4mm", "property": "optical response and colour of a metal", "method": {"name": "r²SCAN", "program": "dft", "known_error": "In our tests on 21 metals, its reflectance near 633 nm missed the measured one by 4 percentage points in the median, but by 19 to 28 in copper, TiN and AuAl₂, and in an earlier test by 38 in VN."}, "notes": ["The spectrum is that of independent particles, without local fields or spin–orbit coupling. The free electrons' damping isn't calculated, but taken as 0.1 eV. The transitions between bands are smeared by 0.1 eV, and their lifetimes, which would smooth peaks and dips, are left out.", "A reflectance is a flat surface's at normal incidence, and the colour is that of its mirror reflection in daylight. They and ε are means over polarisations. The film is free-standing and has that mean ε, and the sunlight is AM1.5G. The sphere is far smaller than the wavelength, and a value for a range is a mean over photon energy.", "r²SCAN misplaces the f levels of La, so the transitions from or to them are unreliable.", "The lowest plasmon is taken as the first energy at which ε₁ rises through zero with an ε₂ under 2, or under 5 if that zero is sharp. The strongest peak of energy loss can lie far higher. Over 8 eV ε₁ often grazes zero, so the plasmon can be many eV wide, and another zero could have counted. Its energy hasn't been tested against measurement."], "structure": {"cell": {"a": 4.227, "c": 10.041}, "sites": [["La", "2a", 0, 0, 0], ["Pd", "4b", 0, 0.5, 0.2502], ["Si", "2a", 0, 0, 0.3755], ["P", "2a", 0, 0, 0.606]], "relaxed_in": "r²SCAN", "starting_structure": "a calculated one from the Open Quantum Materials Database"}, "values": {"unscreened_plasma_energy_of_free_electrons_eV": 4.57, "least_unscreened_plasma_energy_over_polarisations_eV": 4.17, "polarisation_of_plasmon_and_onset": "along c", "lowest_plasmon_eV": 14.85, "interband_onset_eV": 0.32, "reflectance_percent": {"450 nm": 44, "550 nm": 43, "633 nm": 43, "650 nm": 44}, "permittivity_at_633_nm": {"ε1": 2.8, "ε2": 13}, "interband_ε2": {"0.5 eV": 17, "0.75 eV": 22, "1 eV": 19, "1.25 eV": 16, "1.5 eV": 14, "2 eV": 13, "3 eV": 10, "5 eV": 8.4}, "colour_CIELAB": {"L*": 72, "a*": -1, "b*": -1, "C*": 1}, "sunlight_absorbed_by_an_opaque_piece_percent": 51, "daylight_through_a_10_nm_film_percent": 33, "width_of_hyperbolic_range_eV": 0.0, "absorption_of_a_small_sphere_in_water_um2_per_um3": {"400 to 700 nm": 17, "700 to 1350 nm": 8.2}, "mean_interband_ε2_from_800_to_2500_nm": 18}, "ground_state": {"method": "r²SCAN", "program": "dft", "energy_above_hull_meV_per_atom": 75, "magnetic_order": "none"}, "notes_on_the_results": {"notes": ["The free electrons' plasma energy is 4.57 eV (4.2 across c and 5.3 along c). The plasmon is given for light polarised along c, where the crystal conducts best. That polarisation's ε₁ first rises through zero at 1.48 eV, but with an ε₂ of 15 that is too damped to count as a plasmon. The lowest zero that is sharp, or has little loss, is the plasmon at 14.85 eV.", "Up to 8 eV, the mean ε₂ of the transitions between bands has a local peak of 22 at 0.7 eV. For light polarised along c, the ε₂ of the transitions between bands first reaches 1 at 0.32 eV. A clear window, in which it stays under 1 just above the plasmon, is looked for only where the plasmon lies under 5 eV.", "At 633 nm, by axis, ε is 4.4 + 11i across c and −0.43 + 17i along c. Depending on the polarisation, it reflects 39% across c and 52% along c, a contrast of 12 points by the unrounded values.", "The absorption of a small sphere of it in water has no strong, clear peak between 0.5 and 5 eV, but rises to 46 μm² per μm³ by 5 eV. The sphere's plasmon needs ε₁ near −3.5 and a small ε₂.", "From 1.90 eV to 3.06 eV, ε₁ is negative for one polarisation and positive for another, and that is the widest of several such stretches. But to count as hyperbolic it has to be larger in size than ε₂ in both, and no such range is 0.05 eV wide. Within that stretch it comes nearest at 2.72 eV, where ε is 3.4 + 13i across c and −2.0 + 11i along c."]}, "run_times": {"this_property": ["r²SCAN single point with independent-particle optics (5 atoms, 600 k-points, 78 bands, k·p interpolation between the k-points): 42 s on 4 vCPUs (AMD EPYC)."]}}